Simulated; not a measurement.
{"formula": "Na2BeB2O5", "space_group": "C2/c", "property": "point defect", "of": {"defect": "O vacancy", "site": ["O", "8f", 0.1559, 0.3277, 0.6588]}, "method": {"name": "r²SCAN supercell at one k-point, searched from several starting structures in PBEsol, corrected for its size, and set against HSE06's band edges", "program": "VASP 6.6.1, with our DFT code for the band edges and the permittivity, and pydefect 0.10.1 for the correction", "known_error": "Seven anion vacancies' levels were 0.6 eV from measured ones on average; formation energies were 0.5 eV off for Schottky and Frenkel pairs, nearly all in halides, and a like calculation of neutral oxygen vacancies was 0.8 eV off."}, "notes": ["Charges from +2 to 0 were calculated, in a supercell of 80 atoms whose images lie 9.7 Å apart. There, at one mean-value k-point, away from Γ, VASP relaxed nine defect structures with PBEsol, and then, with r²SCAN, the best at each charge that the defect held. A relaxation stops, often at its first step in the second functional, once it is predicted to gain under 4 meV more in the first or 8 meV in the second, and that gain is counted. One that runs out of steps may have up to 50 meV left. The size correction (after Kumagai and Oba) uses a static permittivity of 4.6 to 6.1 by axis. Of three sites it is on the one that is lowest at a charge of +2, by 0.10 and 0.26 eV in PBEsol. Its other charges were started only there, and on another site its levels may differ.", "The remaining notes are on the crystal's structure and ground state.", "The gap in r²SCAN is typically 20 to 30% too narrow, by our tests."], "caution": "Some of these results are doubtful; see the notes after them.", "values": {"host_band_gap_eV": 6.76, "stable_charges": [2, 1, 0], "further_charges_may_be_stable": true, "transition_levels": [{"charges": "+2/+1", "above_valence_band_eV": 2.66, "below_conduction_band_eV": 4.1}, {"charges": "+1/0", "above_valence_band_eV": 3.49, "below_conduction_band_eV": 3.27}], "formation_energy_with_fermi_level_at_valence_band_top_eV": {"+2": -4.1, "+1": -1.45, "0": 2.04}, "formation_energy_with_fermi_level_in_mid_gap_eV": 1.93, "growth_for_these_energies": {"favours_the_defect": "most", "chemical_potentials_from_elements_at_0_K_eV": {"O": -4.73}, "in_equilibrium_with": ["solid BeO from the Materials Project", "solid B₆O from the Materials Project", "solid Na₄B₂O₅ from the Materials Project"]}, "opposite_growth": {"chemical_potentials_from_elements_at_0_K_eV": {"O": -1.1}, "in_equilibrium_with": ["O₂ gas at 1000 K and 1 bar"], "adds_to_formation_energy_eV": 3.63}, "unpaired_electrons": {"+2": 0, "+1": 1, "0": 0}, "capture_of_a_carrier": {"charge_before": 0, "captures": "hole", "zero_phonon_line_eV": 3.49, "relaxation_energy_eV": 1.87, "mean_phonon_energy_meV": 93, "huang_rhys_factor": 20.1, "classical_barrier_to_nonradiative_capture_eV": 0.35, "emission_peak_if_radiative_eV": 1.62, "emission_width_at_300_K_eV": 1.01}}, "structure": {"cell": {"a": 5.782, "b": 8.143, "c": 8.868, "beta": 100.28}, "sites": [["Na", "8f", 0.0148, 0.1948, 0.0749], ["Be", "4e", 0, 0.7904, 0.25], ["B", "8f", 0.1652, 0.4928, 0.6768], ["O", "4e", 0, 0.4267, 0.25], ["O", "8f", 0.1559, 0.3277, 0.6588], ["O", "8f", 0.1697, 0.0888, 0.8722]], "relaxed_in": "r²SCAN", "starting_structure": "a measured one from the Crystallography Open Database"}, "ground_state": {"method": "r²SCAN", "program": "our DFT code", "energy_above_hull_meV_per_atom": 0, "magnetic_order": "none"}, "notes_on_the_results": {"notes": ["Aligned by the mean electrostatic potential, HSE06's valence-band top lies 0.84 eV below r²SCAN's, and its conduction-band bottom 0.29 eV above r²SCAN's, whose gap is 5.63 eV with the supercell's settings. Unless it is said below, a deep level stays put while those edges move, so its depth changes by that edge's shift.", "At a charge of +2, its nearest B (at first 1.35 Å away) moves about 0.55 Å outwards, and its nearest Be (at first 1.63 Å away) moves about 0.5 Å outwards. At a charge of +1, with one unpaired electron and 55% of the atoms' spin on one B, its nearest B (at first 1.35 Å away) moves by under 0.05 Å on average, and its nearest Be (at first 1.63 Å away) moves about 0.35 Å outwards. At a charge of 0, its nearest B (at first 1.35 Å away) moves about 0.2 Å inwards, and its nearest Be (at first 1.63 Å away) moves about 0.05 Å inwards.", "At a charge of 0 the defect can capture a hole from the valence-band top, which frees 3.49 eV. The atoms then move, by 2.5 amu^½ Å in mass-weighted distance, and give 1.87 eV to phonons, so the emission peaks at 1.62 eV. Of that relaxation, 0.50 eV is the correction for the cell's size, mostly for the ions' polarisation beyond it. The motion and its forces are only those within the cell. By the forces that set off that motion, the phonons' mean energy is 93 meV, and so the Huang–Rhys factor is 20. That makes the band 0.98 eV wide at half its height in the cold, and 1.01 eV at 300 K. The two states' parabolas cross 0.35 eV up, which is the classical barrier to capture without light. Any error in HSE06's gap passes into these energies. Stiff modes rule the phonons' mean energy, so the Huang–Rhys factor is a lower bound. The hole is taken from its band's edge, though by this method it first traps itself in this crystal, by 1.08 eV, which would lower the zero-phonon line by as much. In our tests in GaN, this method's emission peaks were 0.15 to 0.9 eV too low.", "No run was made at a negative charge, since the search stops where PBEsol shows no level of the defect's own for more electrons, so such a state isn't ruled out.", "O₂ is taken as no richer than at 1000 K and 1 bar, and all else is at 0 K. With the Fermi level less than 2.05 eV above the valence-band top its energy is below zero, so it would form until it had pushed the Fermi level back.", "HSE06 often makes so wide a gap too narrow, by a few tenths of an eV or, in the widest, by over 2 eV, so levels may lie further from one edge or both than is given, and one just inside the true gap may be missed. The edges' error also passes into the formation energies of charged states, and of those with a shallow or localised carrier."]}, "run_times": {"this_property": ["Our DFT code, r²SCAN single point (20 atoms, 42 k-points): 16 s on 4 vCPUs (Intel Xeon).", "Our DFT code, HSE06 single point with band energies (20 atoms, 30 k-points, bands at 2 k-points): 78 s on 16 vCPUs (Intel Xeon).", "Our DFT code, r²SCAN single point with band energies (20 atoms, 108 k-points, bands at 4 k-points): 22 s on 4 vCPUs (Intel Xeon).", "Our DFT code, r²SCAN DFPT Γ-point phonons, permittivity and Born charges with their ground state (20 atoms, 42 k-points, further k-points of its own for the field's response): 41 s on 16 vCPUs (Intel Xeon).", "pydefect, finite-size charge corrections, 10 runs: 2 to 3 s each on 4 vCPUs, summing to 24 s.", "Its runs, timed or not, include those on the perfect crystal, and any on an element, but not those behind its hull of competing phases."]}}